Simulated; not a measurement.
{"formula": "Ho3Cu4Sn4", "space_group": "Immm", "property": "relaxed structure and formation energy", "method": {"name": "r²SCAN", "program": "our DFT code", "known_error": "On compounds of trivalent lanthanides with 4f in the core in our tests, it missed measured volumes by 1.5% and five formation enthalpies by 0.1 eV per atom on average. Its competing phases and elements may have used one too. Put on one zero, their energies agreed within 0.13 meV per atom in nine of ten, but about one magnetic run in fifty ended in another state."}, "notes": ["A learned potential took the relaxation's first steps, and DFT finished it. No distortion of lower symmetry was looked for, except any that an order of spins or orbitals brings, so the crystal may be unstable against one.", "The values with spin–orbit coupling rest on a further run, with no atom moved. All the others leave it out. The coupling's change in the states at the Fermi level is from a coarse mesh of k-points, which in our tests left it up to 0.06 per eV per atom off.", "The hull is built from a list of measured and predicted phases of these elements, in the same method. Most of those were relaxed by a learned potential and then loosely by DFT, which in a few left the potential's cell as it was.", "The states at the Fermi level are averaged over about 0.1 eV.", "A label such as Ho1 counts that element's sites, in the structure's order.", "The formation energy is relative to hcp Ho (taken without spin, though weak 5d moments would lower it by about 20 meV per atom), fcc Cu and grey Sn.", "Ho is calculated as trivalent, with its 4f electrons held in the core, so their moment and levels are left out. Its PAW file is pslibrary's, regenerated with an added f projector that was set by agreement with VASP.", "Holding 4f in the core leaves false steps in formation energy from one lanthanide to the next. The energy above the hull mostly cancels these steps. r²SCAN puts grey tin, the reference for Sn, about 0.1 eV per atom too far below white tin, the metal (against the real difference in Mehl et al., arXiv:2010.07168). So a metal's formation energy can be about 0.1 eV too high for each Sn atom, as our fit to measured intermetallics also finds, with a wide scatter. That changes its energy above the hull only where elemental Sn is a competing phase. A frozen 4f shell overstates the lanthanides' contraction. In our r²SCAN tests against measured cells, insulators' volumes were typically 2% too large with Pr or Nd and 1 to 2% too small with Dy to Tm, against 0.5% too large with Y, La or Lu.", "Its values with spin–orbit coupling are our DFT code's without it, plus the changes that VASP finds in r²SCAN, since our DFT code can't add it with our PAW files that hold 4f electrons in the core."], "structure": {"cell": {"a": 4.425, "b": 6.903, "c": 14.577}, "sites": [["Ho", "2a", 0, 0, 0], ["Ho", "4j", 0.5, 0, 0.3684], ["Cu", "8l", 0, 0.3125, 0.3291], ["Sn", "4h", 0, 0.2029, 0.5], ["Sn", "4i", 0, 0, 0.2163]], "relaxed_in": "r²SCAN", "before_relaxation": {"source": "a calculated one from the Materials Project", "space_group": "Immm", "cell": {"a": 4.422, "b": 6.91, "c": 14.585}, "sites": [["Ho", "2a", 0, 0, 0], ["Ho", "4j", 0.5, 0, 0.3685], ["Cu", "8l", 0, 0.3113, 0.3287], ["Sn", "4h", 0, 0.203, 0.5], ["Sn", "4i", 0, 0, 0.216]]}}, "values": {"formation_energy_eV_per_atom": -0.557, "energy_above_hull_meV_per_atom": 10, "band_gap_eV": 0.0, "states_at_fermi_level_per_eV_per_atom": 0.19, "unenhanced_sommerfeld_coefficient_mJ_per_K2_per_mol_of_atoms": 0.45, "density_g_per_cm3": 9.13, "volume_Å3_per_atom": 20.24, "magnetic_order_without_4f_moments": "none", "formation_energy_with_spin_orbit_eV_per_atom": -0.555, "band_gap_with_spin_orbit_eV": 0.0, "states_at_fermi_level_with_spin_orbit_per_eV_per_atom": 0.19, "dimensions_of_bonding": 3, "is_polar": false, "nearest_neighbours_Å": {"Cu–Cu": 2.59, "Cu–Sn": 2.6, "Ho–Sn": 3.02}, "neighbours": {"Ho1": "6 Sn (4 at 3.02 and 2 at 3.15 Å)", "Ho2": "6 Sn (2 at 3.13 and 4 at 3.25 Å), 6 Cu (4 at 3.14 and 2 at 3.16 Å) and 3 Ho (1 at 3.84 and 2 at 3.95 Å) [2 more Sn at 3.67 Å]", "Cu": "1 Cu at 2.59 Å, 4 Sn (1 at 2.60, 2 at 2.65 and 1 at 2.71 Å) and 3 Ho (2 at 3.14 and 1 at 3.16 Å)", "Sn1": "2 Cu at 2.60 Å, 1 Sn at 2.80 Å and 6 Ho (2 at 3.02 and 4 at 3.25 Å)", "Sn2": "6 Cu (4 at 2.65 and 2 at 2.71 Å) and 3 Ho (2 at 3.13 and 1 at 3.15 Å) [2 more Ho at 3.67 Å]"}, "lowest_mixture_of_other_formulas": [{"formula": "HoCuSn", "space_group": "F-43m", "share_of_atoms": 0.818, "formation_energy_eV_per_atom": -0.693, "structure_is_by_analogy": true}, {"formula": "Cu", "share_of_atoms": 0.091}, {"formula": "Sn", "share_of_atoms": 0.091}], "energy_above_that_mixture_meV_per_atom": 10}, "measured": ["The measured magnetic order is antiferromagnetic, at 1.5 K, by neutron diffraction, on a powder (Gondek et al., Acta Physica Polonica A, 2008). The calculation holds the 4f electrons of Ho in the core, and so leaves out their moments.", "The measured Néel temperature is 7.6 K, by neutron diffraction, on a powder, on one Ho site, the other ordering at 3.3 K (Gondek et al., Acta Physica Polonica A, 2008). The calculation holds the 4f electrons of Ho in the core, and so leaves out their moments.", "A real order can be non-collinear, or repeat over a longer distance than any of the few arrangements that are calculated."], "notes_on_the_results": {"notes": ["Another structure of this formula, one from the Materials Project in space group C2/m, lies 1 meV per atom below the crystal, which counts as a tie, and has nearly the same volume.", "The relaxed crystal is itself among the listed phases, one from the Materials Project, and the Materials Project or the COD lists a sample in its space group.", "No lower state came from starting with parallel spins."]}, "run_times": {"relaxation_and_ground_state": ["The learned potential PET-OMat, first guess at the structure, which DFT may not use (11 atoms): 9 s on 4 vCPUs (AMD EPYC).", "Our DFT code, r²SCAN single point, 5 runs (11 atoms): from 10 s (135 k-points, light settings) to 27 s (432 k-points) on 4 vCPUs (AMD EPYC), summing to 87 s.", "Our DFT code, r²SCAN relaxation (11 atoms, 200 k-points, 5 steps): 11 s on 16 vCPUs (AMD EPYC).", "Our DFT code, r²SCAN single point with band energies (11 atoms, 192 k-points, bands at 171 k-points): 17 s on 16 vCPUs (AMD EPYC)."]}}